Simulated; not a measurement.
{"formula": "Rb2Ag(SCN)3", "space_group": "P2_1/c", "property": "relaxed structure and formation energy", "method": {"name": "r²SCAN", "program": "dft", "known_error": "On compounds other than oxides and halides in our tests, it missed measured formation enthalpies by 0.06 eV per atom and volumes by 1.6% on average. Its competing phases and elements may have used any of our builds. Put on one zero, their energies agreed within 0.13 meV per atom in nine of ten, but about one magnetic run in fifty ended in another state."}, "notes": ["A learned potential took the relaxation's first steps, and DFT finished it. No distortion of lower symmetry was looked for, except any that an order of spins or orbitals brings, so the crystal may be unstable against one.", "The hull is built from a list of measured and predicted phases of these elements, in the same method. Most of those were relaxed by a learned potential and then loosely by DFT, which in a few left the potential's cell as it was.", "In our tests the cohesive energies of 22 transition metals missed by 0.4 eV per atom on average, and a compound carries its elements' errors in proportion.", "A label such as Rb1 counts that element's sites, in the structure's order.", "Our list of phases has no other structure of this formula, so none was compared.", "r²SCAN puts Cu's and Ag's filled d levels too high, so such a compound's gap is typically 0.6 to 1.1 eV too narrow, and can close."], "values": {"formation_energy_eV_per_atom": -0.294, "energy_above_hull_meV_per_atom": 121, "cohesive_energy_eV_per_atom": 4.5, "band_gap_eV": 3.54, "gap_is_direct": false, "least_direct_gap_eV": 3.58, "density_g_per_cm3": 2.72, "volume_Å3_per_atom": 23.06, "magnetic_order": "none", "dimensions_of_bonding": 3, "is_polar": false, "nearest_neighbours_Å": {"C–N": 1.17, "C–S": 1.64, "Ag–S": 2.52, "Rb–N": 2.96}, "neighbours": {"Rb1": "5 N at 2.96 to 3.12 Å and 2 S at 3.62 and 3.71 Å [1 more S at 4.13 Å]", "Rb2": "4 N at 2.98 to 3.07 Å, 3 C (1 at 3.29, 1 at 3.35 and 1 at 3.41 Å) and 3 S (1 at 3.49, 1 at 3.62 and 1 at 3.82 Å) [2 more C at 3.98 to 3.99 Å]", "Ag": "4 S at 2.52 to 2.68 Å [AgS₄, with angles of 98 to 126°]", "C1": "1 N at 1.17 Å and 1 S at 1.65 Å (N–C–S 179°)", "C2 and C3": "1 N at 1.17 to 1.18 Å, 1 S at 1.64 Å (N–C–S 179°) and 1 Rb at 3.29 to 3.35 Å", "N1, N2 and N3": "1 C at 1.17 to 1.18 Å and 3 Rb at 2.96 to 3.12 Å", "S1": "1 C at 1.65 Å, 2 Ag at 2.67 and 2.68 Å and 1 Rb at 3.82 Å", "S2 and S3": "1 C at 1.64 Å, 1 Ag at 2.52 to 2.56 Å (C–S–Ag 98 to 103°) and 2 Rb at 3.49 to 3.71 Å"}, "shortest_distances_of_other_pairs_Å": {"Ag–Ag": 3.91}, "lowest_mixture_of_other_formulas": [{"formula": "Rb2S3", "space_group": "Cmc2_1", "share_of_atoms": 0.312, "formation_energy_eV_per_atom": -0.955, "structure_is_from": "the Materials Project"}, {"formula": "N2", "space_group": "Pa-3", "share_of_atoms": 0.25, "formation_energy_eV_per_atom": -0.016, "structure_is_from": "the Materials Project"}, {"formula": "C", "share_of_atoms": 0.25}, {"formula": "RbAg5S3", "space_group": "P-62c", "share_of_atoms": 0.094, "formation_energy_eV_per_atom": -0.402, "structure_is_from": "the Materials Project"}, {"formula": "RbAgS", "space_group": "Pnma", "share_of_atoms": 0.094, "formation_energy_eV_per_atom": -0.806, "structure_is_from": "Alexandria"}], "energy_above_that_mixture_meV_per_atom": 121}, "structure": {"cell": {"a": 9.31, "b": 16, "c": 7.802, "beta": 107.76}, "sites": [["Rb", "4e", 0.1406, 0.0079, 0.3223], ["Rb", "4e", 0.3047, 0.1568, 0.956], ["Ag", "4e", 0.2607, 0.7422, 0.2719], ["C", "4e", 0.0135, 0.1883, 0.5721], ["C", "4e", 0.2479, 0.5486, 0.3785], ["C", "4e", 0.4397, 0.1515, 0.4925], ["N", "4e", 0.0702, 0.122, 0.5933], ["N", "4e", 0.1781, 0.5166, 0.463], ["N", "4e", 0.3498, 0.1622, 0.3512], ["S", "4e", 0.063, 0.7179, 0.4551], ["S", "4e", 0.3466, 0.5909, 0.259], ["S", "4e", 0.4379, 0.6354, 0.8082]], "relaxed_in": "r²SCAN", "before_relaxation": {"source": "a calculated one from the Materials Project", "space_group": "P2_1/c", "cell": {"a": 9.513, "b": 16.356, "c": 7.976, "beta": 107.79}, "sites": [["Rb", "4e", 0.1413, 0.0076, 0.3225], ["Rb", "4e", 0.31, 0.1563, 0.9597], ["Ag", "4e", 0.2546, 0.7411, 0.2712], ["C", "4e", 0.0159, 0.1871, 0.5727], ["C", "4e", 0.246, 0.5481, 0.381], ["C", "4e", 0.4458, 0.1523, 0.4942], ["N", "4e", 0.0751, 0.1224, 0.5959], ["N", "4e", 0.1791, 0.5144, 0.4643], ["N", "4e", 0.3559, 0.1605, 0.3543], ["S", "4e", 0.0636, 0.7222, 0.458], ["S", "4e", 0.3401, 0.5919, 0.2638], ["S", "4e", 0.4336, 0.6394, 0.8099]]}}, "notes_on_the_results": {"notes": ["Through its 4 S, Ag shares corners with 2 Ag (Ag–S–Ag 94°). That count leaves out Rb, C and N.", "The formation energy is relative to bcc Rb, fcc Ag, graphite, N₂ molecules and orthorhombic S₈.", "The relaxed crystal is itself among the listed phases, one from the Materials Project, and the Materials Project or the COD lists a sample in its space group.", "No moments survive from a start with parallel spins.", "The band gap is indirect, from the zone-boundary point k = (0.5, 0, 0) to Γ. The least direct gap lies at Γ. Here k is in the reciprocal axes of the conventional cell."]}, "run_times": {"relaxation_and_ground_state": ["The learned potential PET-MAD, first guess at the structure, which DFT may not use (48 atoms): 12 s on 4 vCPUs (Intel Xeon).", "r²SCAN single point, 2 runs (48 atoms): 26 s (12 k-points, spin-polarised) and 30 s (40 k-points) on 16 vCPUs (AMD EPYC).", "r²SCAN relaxation (48 atoms, 12 k-points, 6 steps): 18 s on 16 vCPUs (AMD EPYC).", "r²SCAN single point with band energies, 2 runs (48 atoms, 12 k-points): 25 s (bands at 20 k-points) and 34 s (bands at 36 k-points) on 16 vCPUs (AMD EPYC).", "Together these used 36 vCPU-minutes."]}}